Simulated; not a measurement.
{"formula": "RbPaIrO6", "space_group": "Imma", "property": "Mössbauer parameters", "of": {"nucleus": "193Ir"}, "method": {"name": "r²SCAN", "program": "dft", "known_error": "These runs use the DFT code's usual PAW data, as the ground state did."}, "notes": ["The hyperfine field rests on the calculated magnetic order, leaves out its orbital and dipolar parts, which can be as large, and isn't given as a value. It has hardly been tested at this nucleus, and may be several times off.", "Spin–orbit coupling is left out, which can move the gradients at and beside Pa and Ir. In our tests it moved some heavy elements' by next to nothing, and Bi's in Bi₂Se₃ by over half.", "The gradients are those of the magnetic state, whose order, uneven filling of the orbitals or slight distortion can give a site a gradient or an asymmetry that the structure's symmetry forbids.", "The gradient at Ir depends on how its open d shell is filled, which spin–orbit coupling, left out here, can change. In our tests on four salts of Fe with nearly degenerate d orbitals, the splittings were mostly 1.6 to 3 times too large.", "The remaining notes are on the crystal's structure and ground state.", "Few compounds of Pa have been made, so a missing competing phase is likelier than usual.", "The ground state's two gaps alone don't show whether spin–orbit coupling has inverted the bands.", "With spin–orbit coupling a gap in r²SCAN is usually too narrow, unless the bands are inverted, so it needn't be nearer the real one than the gap without.", "The magnetic orders were compared without spin–orbit coupling, which is strong on Ir, and can change which is lowest.", "r²SCAN can choose the wrong magnetic order, or give one to a crystal that really has none."], "caution": "The crystal's structure or ground state is in some doubt; see the notes after the results.", "structure": {"cell": {"a": 7.32, "b": 7.925, "c": 10.742}, "sites": [["Rb", "4e", 0, 0.25, 0.5946], ["Pa", "4a", 0, 0, 0], ["Ir", "4c", 0.25, 0.25, 0.25], ["O", "4e", 0, 0.25, 0.2927], ["O", "4e", 0, 0.25, 0.9221], ["O", "16j", 0.2144, 0.079, 0.1267]], "relaxed_in": "r²SCAN", "starting_structure": "a calculated one from the Alexandria database"}, "values": {"sites": {"Ir": {"isomer_shift_mm_per_s": 0.85, "quadrupole_splitting_mm_per_s": 1.77, "Vzz_1e21_V_per_m2": 11.4, "asymmetry": 0.2, "Vzz_axis": "towards a neighbouring O", "contact_hyperfine_field_T": null}}}, "ground_state": {"method": "r²SCAN", "program": "dft", "energy_above_hull_meV_per_atom": 68, "magnetic_order": "antiferromagnetic"}, "notes_on_the_results": {"notes": ["The parameters are for atoms at rest. Velocities are for the γ ray of 73 keV. The splitting has the sign of eQVzz, for the ground level's tabulated quadrupole moment Q of +751 mb (Stone, IAEA, INDC(NDS)-0833, 2021).", "At Ir the calculation gives a contact hyperfine field of size 75.0 T.", "By Löwdin's projections in the DFT code, Ir's d orbitals hold 6.51 electrons, and dxy + dx²−y² − (dxz + dyz)/2 − dz² is +0.06, with z along the axis of Vzz. These counts move charge from anions to cations, so they compare only between sites with like neighbours, and to about 0.03 electron. A positive imbalance makes Vzz more positive, but uneven p orbitals, which aren't counted, often outweigh it.", "The isomer shift is against Ir metal, from the density at the nucleus by a straight line that is fitted to the measured shifts of 7 sites. So few sites make the known error itself unsure, and five of them are complex ions, which we calculated in salts of our own choice.", "The remaining notes are on the crystal's structure and ground state.", "Without a U, the gap in r²SCAN of a compound with moments on an open d shell can be several times too narrow."]}, "run_times": {"this_property": ["r²SCAN single point with electric field gradients (18 atoms, 5×5×5 k-mesh, spin-polarised): 81 s on 4 vCPUs (Intel Xeon).", "r²SCAN single point (18 atoms, 5×5×5 k-mesh, spin-polarised): 50 s on 16 vCPUs (Intel Xeon).", "Together these used 19 vCPU-minutes."]}}